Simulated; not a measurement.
{"series": "A molecule breaks one of a surface atom's bonds (the proton's relay: none; the surface: α-cristobalite SiO₂(101) with 4.9 single silanols per nm²; the site: 1; the bond: to *O (a back bond); the atom's end groups: (OH); the atom's bonds to the solid: 3)", "what_changes": "the etchant", "about": "These values are gathered from the members' own records, and the series may have further members that aren't given here. A pair of members is compared in the methods that have both. The methods disagree on it if two put it in opposite orders, each by more than any stated margin, and it's otherwise too close to tell if one is within that margin. Signs are counted likewise. A percentage is null where the mean size is within the margin. Agreement between methods doesn't show that they're right.", "quantities": [{"quantity": "the barrier from the lowest earlier minimum on the surface to the saddle, in eV", "methods_and_checks": ["Plane-wave PAW DFT on slabs in VASP 6.6.1, with no zero-point terms. A learned potential proposed the structures, r²SCAN+rVV10 converged them, and any other method is a single point on those. Where 17 saddles from the same search were set against experiments, mostly for small molecules on silicon and metals, r²SCAN+rVV10's energy from the gas was off by 0.38 eV on average (70% of their mean size), and too low in 16. Against seven measured activation energies of eliminations from silanes, halodisilanes and germanes in the gas, r²SCAN+rVV10 with zero-point terms was off by 0.18 eV on average (8%), and missed our mark on the changes between like reactions (0.28 eV off, or about 100% of their mean size). On those molecules ωB97M-V (7%) and CCSD(T) (5%) met our marks. The highest step of one atom's removal didn't predict the measured activation energies of eight whole etches of Si and SiO₂, and missed our mark. Three of those, all by halogens or their atoms, had a stage for which no path to a stable product was found, and the other five were off by 0.8 eV on average (about 80%). These checks, and any counts of repeated searches, are from calculations in our DFT code, another code. The quickest 26 of 28 steps that were searched afresh in both codes had the same sort of outcome, though in one a search found only a part of the path. Their r²SCAN+rVV10 barriers and other energies differed by a mean 0.018 eV (under 2%), and by at most 0.05 eV but for two reaction energies (0.13 and 0.28 eV), whose searches probably found different products. The other 2 weren't compared. RPBE has no dispersion term, so can put a state that dispersion binds, as it does a large adsorbed molecule, far too high. The methods' agreement is therefore also counted without it. A value “on a cluster” is a hybrid's on the slab, corrected to the named method on a cluster that is cut from it, and so isn't independent of that hybrid's."], "members": [{"member": "HCOOH", "r²SCAN+rVV10": 1.61, "CCSD(T) on a cluster": 1.73, "HSE06-D3(BJ)": 1.7, "rev-vdW-DF2": 1.59, "RPBE": 1.9, "ωB97M-V on a cluster": 1.65}, {"member": "H₃PO₄", "r²SCAN+rVV10": 1.3, "CCSD(T) on a cluster": 1.37, "HSE06-D3(BJ)": 1.34, "rev-vdW-DF2": 1.33, "RPBE": 1.73, "ωB97M-V on a cluster": 1.3}], "agreement": {"margin": 0.03, "all methods but CCSD(T) on a cluster and RPBE and ωB97M-V on a cluster": {"on_each_member's_sign": {"agree": 2, "disagree": 0}, "on_each_pair's_order": {"agree": 1, "disagree": 0}}, "all methods": {"on_each_member's_sign": {"agree": 2, "disagree": 0}, "on_each_pair's_order": {"agree": 1, "disagree": 0}}, "HSE06-D3(BJ) against r²SCAN+rVV10": {"on_each_member's_sign": {"agree": 2, "disagree": 0}, "on_each_pair's_order": {"agree": 1, "disagree": 0}, "mean_difference": 0.065, "mean_absolute_difference_as_percent_of_the_mean_size": 4.5, "mean_absolute_difference_in_changes_between_members_as_percent_of_their_mean_size": 16.1}, "rev-vdW-DF2 against r²SCAN+rVV10": {"on_each_member's_sign": {"agree": 2, "disagree": 0}, "on_each_pair's_order": {"agree": 1, "disagree": 0}, "mean_difference": 0.005, "mean_absolute_difference_as_percent_of_the_mean_size": 1.7, "mean_absolute_difference_in_changes_between_members_as_percent_of_their_mean_size": 16.1}, "CCSD(T) on a cluster against r²SCAN+rVV10": {"on_each_member's_sign": {"agree": 2, "disagree": 0}, "on_each_pair's_order": {"agree": 1, "disagree": 0}, "mean_difference": 0.095, "mean_absolute_difference_as_percent_of_the_mean_size": 6.5, "mean_absolute_difference_in_changes_between_members_as_percent_of_their_mean_size": 16.1}, "RPBE against r²SCAN+rVV10": {"on_each_member's_sign": {"agree": 2, "disagree": 0}, "on_each_pair's_order": {"agree": 1, "disagree": 0}, "mean_difference": 0.36, "mean_absolute_difference_as_percent_of_the_mean_size": 24.7, "mean_absolute_difference_in_changes_between_members_as_percent_of_their_mean_size": 45.2}, "ωB97M-V on a cluster against r²SCAN+rVV10": {"on_each_member's_sign": {"agree": 2, "disagree": 0}, "on_each_pair's_order": {"agree": 1, "disagree": 0}, "mean_difference": 0.02, "mean_absolute_difference_as_percent_of_the_mean_size": 1.4, "mean_absolute_difference_in_changes_between_members_as_percent_of_their_mean_size": 12.9}}}, {"quantity": "the largest rise on the whole way from the reactants to the products, any desorption included, in eV", "methods_and_checks": ["Plane-wave PAW DFT on slabs in VASP 6.6.1, with no zero-point terms. A learned potential proposed the structures, r²SCAN+rVV10 converged them, and any other method is a single point on those. Where 17 saddles from the same search were set against experiments, mostly for small molecules on silicon and metals, r²SCAN+rVV10's energy from the gas was off by 0.38 eV on average (70% of their mean size), and too low in 16. Against seven measured activation energies of eliminations from silanes, halodisilanes and germanes in the gas, r²SCAN+rVV10 with zero-point terms was off by 0.18 eV on average (8%), and missed our mark on the changes between like reactions (0.28 eV off, or about 100% of their mean size). On those molecules ωB97M-V (7%) and CCSD(T) (5%) met our marks. The highest step of one atom's removal didn't predict the measured activation energies of eight whole etches of Si and SiO₂, and missed our mark. Three of those, all by halogens or their atoms, had a stage for which no path to a stable product was found, and the other five were off by 0.8 eV on average (about 80%). These checks, and any counts of repeated searches, are from calculations in our DFT code, another code. The quickest 26 of 28 steps that were searched afresh in both codes had the same sort of outcome, though in one a search found only a part of the path. Their r²SCAN+rVV10 barriers and other energies differed by a mean 0.018 eV (under 2%), and by at most 0.05 eV but for two reaction energies (0.13 and 0.28 eV), whose searches probably found different products. The other 2 weren't compared. RPBE has no dispersion term, so can put a state that dispersion binds, as it does a large adsorbed molecule, far too high. The methods' agreement is therefore also counted without it. A value “on a cluster” is a hybrid's on the slab, corrected to the named method on a cluster that is cut from it, and so isn't independent of that hybrid's."], "members": [{"member": "HCOOH", "r²SCAN+rVV10": 1.61, "CCSD(T) on a cluster": 1.73, "HSE06-D3(BJ)": 1.7, "rev-vdW-DF2": 1.59, "RPBE": 1.95, "ωB97M-V on a cluster": 1.65}, {"member": "H₃PO₄", "r²SCAN+rVV10": 1.3, "CCSD(T) on a cluster": 1.37, "HSE06-D3(BJ)": 1.34, "rev-vdW-DF2": 1.33, "RPBE": 1.77, "ωB97M-V on a cluster": 1.3}], "agreement": {"margin": 0.03, "all methods but CCSD(T) on a cluster and RPBE and ωB97M-V on a cluster": {"on_each_member's_sign": {"agree": 2, "disagree": 0}, "on_each_pair's_order": {"agree": 1, "disagree": 0}}, "all methods": {"on_each_member's_sign": {"agree": 2, "disagree": 0}, "on_each_pair's_order": {"agree": 1, "disagree": 0}}, "HSE06-D3(BJ) against r²SCAN+rVV10": {"on_each_member's_sign": {"agree": 2, "disagree": 0}, "on_each_pair's_order": {"agree": 1, "disagree": 0}, "mean_difference": 0.065, "mean_absolute_difference_as_percent_of_the_mean_size": 4.5, "mean_absolute_difference_in_changes_between_members_as_percent_of_their_mean_size": 16.1}, "rev-vdW-DF2 against r²SCAN+rVV10": {"on_each_member's_sign": {"agree": 2, "disagree": 0}, "on_each_pair's_order": {"agree": 1, "disagree": 0}, "mean_difference": 0.005, "mean_absolute_difference_as_percent_of_the_mean_size": 1.7, "mean_absolute_difference_in_changes_between_members_as_percent_of_their_mean_size": 16.1}, "CCSD(T) on a cluster against r²SCAN+rVV10": {"on_each_member's_sign": {"agree": 2, "disagree": 0}, "on_each_pair's_order": {"agree": 1, "disagree": 0}, "mean_difference": 0.095, "mean_absolute_difference_as_percent_of_the_mean_size": 6.5, "mean_absolute_difference_in_changes_between_members_as_percent_of_their_mean_size": 16.1}, "RPBE against r²SCAN+rVV10": {"on_each_member's_sign": {"agree": 2, "disagree": 0}, "on_each_pair's_order": {"agree": 1, "disagree": 0}, "mean_difference": 0.405, "mean_absolute_difference_as_percent_of_the_mean_size": 27.8, "mean_absolute_difference_in_changes_between_members_as_percent_of_their_mean_size": 41.9}, "ωB97M-V on a cluster against r²SCAN+rVV10": {"on_each_member's_sign": {"agree": 2, "disagree": 0}, "on_each_pair's_order": {"agree": 1, "disagree": 0}, "mean_difference": 0.02, "mean_absolute_difference_as_percent_of_the_mean_size": 1.4, "mean_absolute_difference_in_changes_between_members_as_percent_of_their_mean_size": 12.9}}}, {"quantity": "the saddle's energy from the gas, in eV", "methods_and_checks": ["Plane-wave PAW DFT on slabs in VASP 6.6.1, with no zero-point terms. A learned potential proposed the structures, r²SCAN+rVV10 converged them, and any other method is a single point on those. Where 17 saddles from the same search were set against experiments, mostly for small molecules on silicon and metals, r²SCAN+rVV10's energy from the gas was off by 0.38 eV on average (70% of their mean size), and too low in 16. Against seven measured activation energies of eliminations from silanes, halodisilanes and germanes in the gas, r²SCAN+rVV10 with zero-point terms was off by 0.18 eV on average (8%), and missed our mark on the changes between like reactions (0.28 eV off, or about 100% of their mean size). On those molecules ωB97M-V (7%) and CCSD(T) (5%) met our marks. The highest step of one atom's removal didn't predict the measured activation energies of eight whole etches of Si and SiO₂, and missed our mark. Three of those, all by halogens or their atoms, had a stage for which no path to a stable product was found, and the other five were off by 0.8 eV on average (about 80%). These checks, and any counts of repeated searches, are from calculations in our DFT code, another code. The quickest 26 of 28 steps that were searched afresh in both codes had the same sort of outcome, though in one a search found only a part of the path. Their r²SCAN+rVV10 barriers and other energies differed by a mean 0.018 eV (under 2%), and by at most 0.05 eV but for two reaction energies (0.13 and 0.28 eV), whose searches probably found different products. The other 2 weren't compared. RPBE has no dispersion term, so can put a state that dispersion binds, as it does a large adsorbed molecule, far too high. The methods' agreement is therefore also counted without it. A value “on a cluster” is a hybrid's on the slab, corrected to the named method on a cluster that is cut from it, and so isn't independent of that hybrid's."], "members": [{"member": "HCOOH", "r²SCAN+rVV10": 0.76, "CCSD(T) on a cluster": 0.94, "HSE06-D3(BJ)": 0.87, "rev-vdW-DF2": 0.8, "RPBE": 1.53, "ωB97M-V on a cluster": 0.85}, {"member": "H₃PO₄", "r²SCAN+rVV10": -0.05, "CCSD(T) on a cluster": 0.04, "HSE06-D3(BJ)": -0.01, "rev-vdW-DF2": 0.08, "RPBE": 1.1, "ωB97M-V on a cluster": -0.04}], "agreement": {"margin": 0.03, "all methods but CCSD(T) on a cluster and RPBE and ωB97M-V on a cluster": {"on_each_member's_sign": {"agree": 1, "disagree": 1}, "on_each_pair's_order": {"agree": 1, "disagree": 0}}, "all methods": {"on_each_member's_sign": {"agree": 1, "disagree": 1}, "on_each_pair's_order": {"agree": 1, "disagree": 0}}, "HSE06-D3(BJ) against r²SCAN+rVV10": {"on_each_member's_sign": {"agree": 1, "disagree": 0, "too_close_to_tell": 1}, "on_each_pair's_order": {"agree": 1, "disagree": 0}, "mean_difference": 0.075, "mean_absolute_difference_as_percent_of_the_mean_size": 18.5, "mean_absolute_difference_in_changes_between_members_as_percent_of_their_mean_size": 8.6}, "rev-vdW-DF2 against r²SCAN+rVV10": {"on_each_member's_sign": {"agree": 1, "disagree": 1}, "on_each_pair's_order": {"agree": 1, "disagree": 0}, "mean_difference": 0.085, "mean_absolute_difference_as_percent_of_the_mean_size": 21.0, "mean_absolute_difference_in_changes_between_members_as_percent_of_their_mean_size": 11.1}, "CCSD(T) on a cluster against r²SCAN+rVV10": {"on_each_member's_sign": {"agree": 1, "disagree": 1}, "on_each_pair's_order": {"agree": 1, "disagree": 0}, "mean_difference": 0.135, "mean_absolute_difference_as_percent_of_the_mean_size": 33.3, "mean_absolute_difference_in_changes_between_members_as_percent_of_their_mean_size": 11.1}, "RPBE against r²SCAN+rVV10": {"on_each_member's_sign": {"agree": 1, "disagree": 1}, "on_each_pair's_order": {"agree": 1, "disagree": 0}, "mean_difference": 0.96, "mean_absolute_difference_as_percent_of_the_mean_size": 237.0, "mean_absolute_difference_in_changes_between_members_as_percent_of_their_mean_size": 46.9}, "ωB97M-V on a cluster against r²SCAN+rVV10": {"on_each_member's_sign": {"agree": 2, "disagree": 0}, "on_each_pair's_order": {"agree": 1, "disagree": 0}, "mean_difference": 0.05, "mean_absolute_difference_as_percent_of_the_mean_size": 12.3, "mean_absolute_difference_in_changes_between_members_as_percent_of_their_mean_size": 9.9}}}, {"quantity": "the adsorption energy, in eV", "methods_and_checks": ["Plane-wave PAW DFT on slabs in VASP 6.6.1, with no zero-point terms. A learned potential proposed the structures, r²SCAN+rVV10 converged them, and any other method is a single point on those. Where 17 saddles from the same search were set against experiments, mostly for small molecules on silicon and metals, r²SCAN+rVV10's energy from the gas was off by 0.38 eV on average (70% of their mean size), and too low in 16. Against seven measured activation energies of eliminations from silanes, halodisilanes and germanes in the gas, r²SCAN+rVV10 with zero-point terms was off by 0.18 eV on average (8%), and missed our mark on the changes between like reactions (0.28 eV off, or about 100% of their mean size). On those molecules ωB97M-V (7%) and CCSD(T) (5%) met our marks. The highest step of one atom's removal didn't predict the measured activation energies of eight whole etches of Si and SiO₂, and missed our mark. Three of those, all by halogens or their atoms, had a stage for which no path to a stable product was found, and the other five were off by 0.8 eV on average (about 80%). These checks, and any counts of repeated searches, are from calculations in our DFT code, another code. The quickest 26 of 28 steps that were searched afresh in both codes had the same sort of outcome, though in one a search found only a part of the path. Their r²SCAN+rVV10 barriers and other energies differed by a mean 0.018 eV (under 2%), and by at most 0.05 eV but for two reaction energies (0.13 and 0.28 eV), whose searches probably found different products. The other 2 weren't compared. RPBE has no dispersion term, so can put a state that dispersion binds, as it does a large adsorbed molecule, far too high. The methods' agreement is therefore also counted without it. A value “on a cluster” is a hybrid's on the slab, corrected to the named method on a cluster that is cut from it, and so isn't independent of that hybrid's."], "members": [{"member": "HCOOH", "r²SCAN+rVV10": -0.85, "CCSD(T) on a cluster": -0.8, "HSE06-D3(BJ)": -0.83, "rev-vdW-DF2": -0.79, "RPBE": -0.37, "ωB97M-V on a cluster": -0.8}, {"member": "H₃PO₄", "r²SCAN+rVV10": -1.35, "CCSD(T) on a cluster": -1.33, "HSE06-D3(BJ)": -1.35, "rev-vdW-DF2": -1.24, "RPBE": -0.62, "ωB97M-V on a cluster": -1.34}], "agreement": {"margin": 0.03, "all methods but CCSD(T) on a cluster and RPBE and ωB97M-V on a cluster": {"on_each_member's_sign": {"agree": 2, "disagree": 0}, "on_each_pair's_order": {"agree": 1, "disagree": 0}}, "all methods": {"on_each_member's_sign": {"agree": 2, "disagree": 0}, "on_each_pair's_order": {"agree": 1, "disagree": 0}}, "HSE06-D3(BJ) against r²SCAN+rVV10": {"on_each_member's_sign": {"agree": 2, "disagree": 0}, "on_each_pair's_order": {"agree": 1, "disagree": 0}, "mean_difference": 0.01, "mean_absolute_difference_as_percent_of_the_mean_size": 0.9, "mean_absolute_difference_in_changes_between_members_as_percent_of_their_mean_size": 4.0}, "rev-vdW-DF2 against r²SCAN+rVV10": {"on_each_member's_sign": {"agree": 2, "disagree": 0}, "on_each_pair's_order": {"agree": 1, "disagree": 0}, "mean_difference": 0.085, "mean_absolute_difference_as_percent_of_the_mean_size": 7.7, "mean_absolute_difference_in_changes_between_members_as_percent_of_their_mean_size": 10.0}, "CCSD(T) on a cluster against r²SCAN+rVV10": {"on_each_member's_sign": {"agree": 2, "disagree": 0}, "on_each_pair's_order": {"agree": 1, "disagree": 0}, "mean_difference": 0.035, "mean_absolute_difference_as_percent_of_the_mean_size": 3.2, "mean_absolute_difference_in_changes_between_members_as_percent_of_their_mean_size": 6.0}, "RPBE against r²SCAN+rVV10": {"on_each_member's_sign": {"agree": 2, "disagree": 0}, "on_each_pair's_order": {"agree": 1, "disagree": 0}, "mean_difference": 0.605, "mean_absolute_difference_as_percent_of_the_mean_size": 55.0, "mean_absolute_difference_in_changes_between_members_as_percent_of_their_mean_size": 50.0}, "ωB97M-V on a cluster against r²SCAN+rVV10": {"on_each_member's_sign": {"agree": 2, "disagree": 0}, "on_each_pair's_order": {"agree": 1, "disagree": 0}, "mean_difference": 0.03, "mean_absolute_difference_as_percent_of_the_mean_size": 2.7, "mean_absolute_difference_in_changes_between_members_as_percent_of_their_mean_size": 8.0}}}, {"quantity": "the reaction energy, in eV", "methods_and_checks": ["Plane-wave PAW DFT on slabs in VASP 6.6.1, with no zero-point terms. A learned potential proposed the structures, r²SCAN+rVV10 converged them, and any other method is a single point on those. Where 17 saddles from the same search were set against experiments, mostly for small molecules on silicon and metals, r²SCAN+rVV10's energy from the gas was off by 0.38 eV on average (70% of their mean size), and too low in 16. Against seven measured activation energies of eliminations from silanes, halodisilanes and germanes in the gas, r²SCAN+rVV10 with zero-point terms was off by 0.18 eV on average (8%), and missed our mark on the changes between like reactions (0.28 eV off, or about 100% of their mean size). On those molecules ωB97M-V (7%) and CCSD(T) (5%) met our marks. The highest step of one atom's removal didn't predict the measured activation energies of eight whole etches of Si and SiO₂, and missed our mark. Three of those, all by halogens or their atoms, had a stage for which no path to a stable product was found, and the other five were off by 0.8 eV on average (about 80%). These checks, and any counts of repeated searches, are from calculations in our DFT code, another code. The quickest 26 of 28 steps that were searched afresh in both codes had the same sort of outcome, though in one a search found only a part of the path. Their r²SCAN+rVV10 barriers and other energies differed by a mean 0.018 eV (under 2%), and by at most 0.05 eV but for two reaction energies (0.13 and 0.28 eV), whose searches probably found different products. The other 2 weren't compared. RPBE has no dispersion term, so can put a state that dispersion binds, as it does a large adsorbed molecule, far too high. The methods' agreement is therefore also counted without it. A value “on a cluster” is a hybrid's on the slab, corrected to the named method on a cluster that is cut from it, and so isn't independent of that hybrid's."], "members": [{"member": "HCOOH", "note": "It's to the lowest product found, which is at another bond or site than the path. The path's own is +0.59 eV in r²SCAN+rVV10.", "r²SCAN+rVV10": -0.23, "HSE06-D3(BJ)": -0.1, "rev-vdW-DF2": -0.13, "RPBE": 0.49}, {"member": "H₃PO₄", "note": "It's to the lowest product found, which is at another bond or site than the path. The path's own is -0.13 eV in r²SCAN+rVV10.", "r²SCAN+rVV10": -0.83, "HSE06-D3(BJ)": -0.8, "rev-vdW-DF2": -0.71, "RPBE": 0.08}], "agreement": {"margin": 0.03, "all methods but RPBE": {"on_each_member's_sign": {"agree": 2, "disagree": 0}, "on_each_pair's_order": {"agree": 1, "disagree": 0}}, "all methods": {"on_each_member's_sign": {"agree": 0, "disagree": 2}, "on_each_pair's_order": {"agree": 1, "disagree": 0}}, "HSE06-D3(BJ) against r²SCAN+rVV10": {"on_each_member's_sign": {"agree": 2, "disagree": 0}, "on_each_pair's_order": {"agree": 1, "disagree": 0}, "mean_difference": 0.08, "mean_absolute_difference_as_percent_of_the_mean_size": 15.1, "mean_absolute_difference_in_changes_between_members_as_percent_of_their_mean_size": 16.7}, "rev-vdW-DF2 against r²SCAN+rVV10": {"on_each_member's_sign": {"agree": 2, "disagree": 0}, "on_each_pair's_order": {"agree": 1, "disagree": 0}, "mean_difference": 0.11, "mean_absolute_difference_as_percent_of_the_mean_size": 20.8, "mean_absolute_difference_in_changes_between_members_as_percent_of_their_mean_size": 3.3}, "RPBE against r²SCAN+rVV10": {"on_each_member's_sign": {"agree": 0, "disagree": 2}, "on_each_pair's_order": {"agree": 1, "disagree": 0}, "mean_difference": 0.815, "mean_absolute_difference_as_percent_of_the_mean_size": 153.8, "mean_absolute_difference_in_changes_between_members_as_percent_of_their_mean_size": 31.7}}}]}